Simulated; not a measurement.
{"formula": "Pb2FePuO8", "space_group": "Cmmm", "property": "band gap", "method": {"name": "HSE06, without phonons or spin–orbit coupling", "program": "dft", "known_error": "We have no test on such magnets, and in our tests on four magnetic dioxides of actinides HSE06 missed the measured gap by 0.3 eV on average."}, "notes": ["Whether the gap is direct is judged in the zone of the magnetic cell, which is twice as large as the crystal's primitive cell and folds its bands.", "Spin–orbit coupling, which is left out, splits a partly filled f shell, and may change this gap markedly.", "The remaining notes are on the crystal's structure and ground state.", "A partly filled 5f shell has several states in r²SCAN, and a calculation can end in one that is up to 0.1 eV per atom above the lowest, with another gap and another ranking of the magnetic orders.", "r²SCAN puts the filled 5f levels of plutonium too high and the empty ones too low, so the real gap may be much wider than r²SCAN's, as it was by 1.5 to 2 eV in our tests of three dioxides.", "r²SCAN can choose the wrong magnetic order, or give one to a crystal that really has none."], "caution": "Some of these results are doubtful; see the notes after them.", "values": {"band_gap_eV": 2.29, "gap_type": "indirect", "least_direct_gap_eV": 2.55, "band_gap_with_spin_orbit_eV": null}, "structure": {"cell": {"a": 7.009, "b": 6.996, "c": 6.537}, "sites": [["Pb", "4k", 0, 0, 0.2407], ["Fe", "2b", 0.5, 0, 0], ["Pu", "2c", 0.5, 0, 0.5], ["O", "4g", 0.2104, 0, 0], ["O", "4h", 0.1919, 0, 0.5], ["O", "8n", 0, 0.3153, 0.2436]], "relaxed_in": "r²SCAN", "starting_structure": "a calculated one from the Alexandria database"}, "ground_state": {"method": "r²SCAN", "program": "dft", "energy_above_hull_meV_per_atom": 101, "band_gap_eV": 0.67, "band_gap_with_spin_orbit_eV": 0.88, "magnetic_order": "antiferromagnetic"}, "notes_on_the_results": {"notes": ["HSE06's state is the lower of two that were found with the d or f orbitals filled differently, by 2 meV per atom.", "HSE06 with spin–orbit coupling isn't set up here for magnets. The change that the coupling makes in r²SCAN would leave a gap of 2.50 eV, but what it does to this partly filled shell there needn't hold in HSE06.", "The remaining notes are on the crystal's structure and ground state.", "The ground state's moments on plutonium are the spins alone, without the orbital moments that spin–orbit coupling brings. The real moments on plutonium, and their order, may be quite different, or they may vanish.", "In its magnetic order, a distortion strains the crystal by up to 0.8% and shifts atoms by up to 0.07 Å, which is averaged out in the structure that is given."]}, "run_times": {"this_property": ["HSE06 single point with band energies, 2 runs (24 atoms, 30 k-points, bands at 6 k-points, spin-polarised): 9.5 to 12 min each on 16 vCPUs (Intel Xeon).", "PBEsol+U single point, 2 runs (24 atoms, 12 k-points, spin-polarised): 33 to 36 s each on 4 vCPUs (Intel Xeon).", "PBEsol+U search for the lowest filling of the orbitals (24 atoms, 12 k-points, spin-polarised, light settings): 2.9 min on 4 vCPUs (Intel Xeon).", "Together these used 6.0 vCPU-hours."]}}